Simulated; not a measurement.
{"formula": "TiPdP", "space_group": "Pnma", "property": "plasma frequency and Fermi velocity", "method": {"name": "r²SCAN", "program": "The DFT code and BoltzTraP2 26.3.1", "known_error": "In our tests on 28 metals, its plasma frequencies missed the measured ones by 13% in the median and were mostly too high, most of all in the magnets Fe and FeSn, at 1.7 and 2.6 times the measured."}, "notes": ["BoltzTraP2 interpolated the bands from 216 irreducible k-points. The sums over the Fermi surface are at 300 K, without spin–orbit coupling. The plasma frequency is Drude's, unscreened. All electrons are taken to have one mean free path λ, which isn't calculated. Correlations that make electrons heavier are left out.", "These are the figures of the magnetic order that is given, and can change much with that order.", "The remaining notes are on the crystal's structure and ground state.", "r²SCAN can give a metal moments that are too large, or that the real one lacks, and can choose the wrong order."], "caution": "The crystal's structure or ground state is in some doubt; see the notes after the results.", "values": {"plasma_frequency_eV": 2.17, "rms_fermi_velocity_1e5_m_per_s": 2.4, "resistivity_times_mean_free_path_1e-16_ohm_m2": 28.0, "lowest_plasma_frequency_eV": 2.0, "highest_plasma_frequency_eV": 2.29, "resistivity_times_mean_free_path_along_best_axis_1e-16_ohm_m2": 25.5, "resistivity_times_mean_free_path_along_worst_axis_1e-16_ohm_m2": 34.1, "spin_polarisation_of_current_percent": 19}, "structure": {"cell": {"a": 6.268, "b": 3.743, "c": 7.351}, "sites": [["Ti", "4c", 0.0333, 0.25, 0.1701], ["Pd", "4c", 0.1445, 0.25, 0.5647], ["P", "4c", 0.2452, 0.25, 0.8747]], "relaxed_in": "r²SCAN", "starting_structure": "a calculated one from the Alexandria database"}, "ground_state": {"method": "r²SCAN", "program": "dft", "energy_above_hull_meV_per_atom": 12, "magnetic_order": "ferromagnetic", "kind_of_order_is_decided_in_this_method": false}, "notes_on_the_results": {"notes": ["The plasma frequency is 2.29 eV along c, 2.22 along b and 2.00 along a, with a root mean square of 2.17.", "The resistivity times λ is 25.5 × 10⁻¹⁶ Ω m² along b, 25.8 along c and 34.1 along a, with a harmonic mean of 28.0.", "The mean plasma frequency is 1.67 eV for the majority spin and 1.38 eV for the minority spin, which add in squares. In these sums the two spins have 0.24 and 0.21 states per eV and atom, with root-mean-square velocities of 2.54 and 2.24 × 10⁵ m/s. With one relaxation time, the current's spin polarisation is 19%, in favour of the majority spin.", "The remaining notes are on the crystal's structure and ground state.", "The magnetic order is undecided, since the lowest states are too close to rank with confidence."]}, "run_times": {"this_property": ["r²SCAN single point with band energies, 3 runs (12 atoms, 528 k-points, spin-polarised): from 17 s (bands at 216 k-points) to 31 s (bands at 320 k-points) on 16 vCPUs (AMD EPYC), summing to 68 s.", "BoltzTraP2, band interpolation and Boltzmann transport, 2 runs (12 atoms): 6 s (12 bands, 84 irreducible k-points) and 7 s (13 bands, 216 irreducible k-points) on 4 vCPUs (AMD EPYC).", "Together these used 19 vCPU-minutes."]}}